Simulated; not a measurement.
{"formula": "RbSrTaO4", "space_group": "P2_1/m", "property": "effective masses", "method": {"name": "r²SCAN without spin–orbit coupling or phonons, as the bare bands' conductivity masses, averaged over each edge's carriers at 300 K", "program": "The DFT code and BoltzTraP2 26.3.1", "known_error": "We have no test on bands as narrow as its holes', whose masses depend strongly on the functional, and whose real carriers often hop as small polarons, while in our tests the electrons' masses of 12 semiconductors were 8% off HSE06's."}, "notes": ["A carrier's mass is the harmonic mean over directions.", "The distance to the next band is the least at one k-point, among the states within 0.1 eV of the edge.", "Values are capped at 50 mₑ. A heavier mass is only rough, and the interpolation's noise can make it far too light.", "Coordinates of k are in the reciprocal axes of the conventional cell.", "The remaining notes are on the crystal's structure and ground state.", "In a wide-gap oxide of Ti, V, Nb, Ta, Mo or W, the gap in r²SCAN is typically 0 to 15% below the measured edge of absorption, by our tests."], "structure": {"cell": {"a": 6.407, "b": 6.32, "c": 7.631, "beta": 105.38}, "sites": [["Rb", "2e", 0.2007, 0.25, 0.4252], ["Sr", "2e", 0.3032, 0.25, 0.9465], ["Ta", "2e", 0.7718, 0.25, 0.8379], ["O", "2e", 0.9617, 0.25, 0.0646], ["O", "2e", 0.9517, 0.25, 0.6835], ["O", "4f", 0.4183, 0.5225, 0.1825]], "relaxed_in": "r²SCAN", "starting_structure": "a calculated one from the Alexandria database"}, "values": {"electron_mass_mₑ": 0.57, "electron_masses_by_direction_mₑ": {"at 13° from c": 0.68, "across that direction": 0.52}, "electron_density_of_states_mass_mₑ": 0.56, "effective_density_of_conduction_states_at_300_K_per_cm3": 1.1e+19, "conduction_bottom_at": "Γ", "distance_to_the_next_conduction_band_eV": 1.35, "hole_mass_mₑ": 5.6, "hole_masses_by_direction_mₑ": {"along b": 1.9, "at 4° from [10−1]": "over 50", "at 6° from [101]": "over 50"}, "hole_density_of_states_mass_mₑ": 10, "effective_density_of_valence_states_at_300_K_per_cm3": 8.5e+20, "valence_top_at": "zone-boundary point k = (0.5, 0, 0)", "distance_to_the_next_valence_band_eV": 0.05}, "ground_state": {"method": "r²SCAN", "program": "dft", "energy_above_hull_meV_per_atom": 128, "magnetic_order": "none"}, "notes_on_the_results": {"notes": ["Holes, whose edge lies at the zone-boundary point k = (0.5, 0, 0): 1.93 mₑ along b, 100 at 4° from [10−1] and 200 at 6° from [101], with a harmonic mean of 5.62. Their density-of-states mass, with all bands and valleys, is 10.5 mₑ. At the edge's own wavevector, the next band lies 0.16 eV lower. Among the states within 0.1 eV of the edge, that vertical distance falls to about 0.05 eV."]}, "run_times": {"this_property": ["r²SCAN single point with band energies, 5 runs (14 atoms, 30 k-points): from 7 s (bands at 63 k-points) to 25 s (bands at 256 k-points) on 16 vCPUs (Intel Xeon), summing to 83 s.", "r²SCAN single point with band energies (14 atoms, 30 k-points, bands at 1 k-point): 12 s on 4 vCPUs (Intel Xeon).", "BoltzTraP2, band interpolation and Boltzmann transport (14 atoms, 9 bands, 531 irreducible k-points): 6 s on 4 vCPUs (AMD EPYC).", "Together these used 23 vCPU-minutes."]}}